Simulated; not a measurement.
{"formula": "Sr6IrZn", "space_group": "C2/m", "property": "optical response and colour of a metal", "method": {"name": "r²SCAN+rVV10", "program": "dft", "known_error": "In our tests on 21 metals, its reflectance near 633 nm missed the measured one by 4 percentage points in the median, but by 19 to 28 in copper, TiN and AuAl₂, and in an earlier test by 38 in VN."}, "notes": ["The spectrum is that of independent particles, without local fields or spin–orbit coupling. The free electrons' damping isn't calculated, but taken as 0.1 eV. The transitions between bands are smeared by 0.1 eV, and their lifetimes, which would smooth peaks and dips, are left out.", "A reflectance is a flat surface's at normal incidence, and the colour is that of its mirror reflection in daylight. They and ε are means over polarisations. The film is free-standing and has that mean ε, and the sunlight is AM1.5G. The sphere is far smaller than the wavelength, and a value for a range is a mean over photon energy.", "Local fields would change ε most for light polarised perpendicular to its layers.", "The lowest plasmon is taken as the first energy at which ε₁ rises through zero with an ε₂ under 2, or under 5 if that zero is sharp. The strongest peak of energy loss can lie far higher."], "values": {"unscreened_plasma_energy_of_free_electrons_eV": 2.47, "least_unscreened_plasma_energy_over_polarisations_eV": 2.36, "polarisation_of_plasmon_and_onset": "none, as they are those of the mean ε", "lowest_plasmon_eV": 4.78, "interband_onset_eV": null, "width_of_clear_window_above_plasmon_eV": 0.0, "reflectance_percent": {"450 nm": 52, "550 nm": 56, "633 nm": 60, "650 nm": 61}, "permittivity_at_633_nm": {"ε1": -6.0, "ε2": 7.7}, "interband_ε2": {"0.5 eV": 60, "0.75 eV": 38, "1 eV": 25, "1.25 eV": 18, "1.5 eV": 16, "2 eV": 7.5, "3 eV": 3.6, "5 eV": 2.2}, "plasmonic_quality_−ε1/ε2_at_633_nm": 0.78, "colour_CIELAB": {"L*": 80, "a*": 0, "b*": 5, "C*": 5}, "sunlight_absorbed_by_an_opaque_piece_percent": 40, "daylight_through_a_10_nm_film_percent": 50, "width_of_hyperbolic_range_eV": 0.0, "absorption_of_a_small_sphere_in_water_um2_per_um3": {"400 to 700 nm": 49, "700 to 1350 nm": 8.0}, "mean_interband_ε2_from_800_to_2500_nm": 29}, "structure": {"cell": {"a": 7.578, "b": 12.936, "c": 7.52, "beta": 106.99}, "sites": [["Sr", "4i", 0.249, 0, 0.7702], ["Sr", "8j", 0.2224, 0.1593, 0.2402], ["Ir", "2a", 0, 0, 0], ["Zn", "2d", 0, 0.5, 0.5]], "relaxed_in": "r²SCAN+rVV10", "starting_structure": "a calculated one from the Alexandria database"}, "ground_state": {"method": "r²SCAN+rVV10", "program": "dft", "energy_above_hull_meV_per_atom": 71, "magnetic_order": "none"}, "notes_on_the_results": {"notes": ["The free electrons' plasma energy is 2.47 eV (2.6 nearly perpendicular to the ab plane, 2.4 at 6° from a and 2.4 along b). The mean ε₁ first rises through zero at 0.33 eV, but with an ε₂ of 78 that is too damped to count as a plasmon. The lowest zero that is sharp, or has little loss, is the plasmon at 4.78 eV.", "Up to 8 eV, the mean ε₂ of the transitions between bands has a local peak of 2.0 at 6.5 eV. It is already over 1 at 0.3 eV, the lowest energy that is looked at, so no onset is given. It is over 1 at the plasmon, so no clear window, in which it would stay under 1, opens there.", "At 633 nm, depending on the polarisation, the reflectance runs from 58 to 61%, a contrast of 3 points.", "Between 0.5 and 5 eV, a small sphere of it in water absorbs with its most prominent peak at 3.56 eV, where its cross-section for each volume is 103 μm² per μm³ and ε is −2.5 + 2.7i for the polarisation that absorbs most. The sphere's plasmon needs ε₁ near −3.5 and a small ε₂.", "From 6.54 eV to 7.69 eV, ε₁ is negative for one polarisation and positive for another, and that is the widest of several such stretches. But to count as hyperbolic it has to be larger in size than ε₂ in both, and no such range is 0.05 eV wide. Within that stretch it comes nearest at 7.36 eV, where ε is −0.21 + 1.6i at 39° from c and 0.20 + 1.5i along b."]}, "run_times": {"this_property": ["r²SCAN+rVV10 single point with independent-particle optics (8 atoms, 192 k-points, 96-point k-mesh for the optics, 172 bands, k·p interpolation between the k-points): 47 s on 16 vCPUs (AMD EPYC)."]}}